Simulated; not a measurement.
{"step": "MoO(NH)* → MoO* + NH*", "face": "β-Mo₂N(001)", "about": "Part of a network of reactions for the thermal atomic layer deposition of Mo2N on itself. The slab was cut from the crystal at rev-vdW-DF2's lattice (a = 4.244, c = 7.987 Å), and is 10.3 Å thick, with its lowest 67% of atoms held and Mo and N outermost. In rev-vdW-DF2 it had the lowest surface energy of 12 endings with the film's own formula, of 8 low-index faces that aren't polar, each in its smallest cell. In rev-vdW-DF2's tests of this slab with Cl, CO and an adatom, a finer k-mesh than the energies' moved an energy of adsorption by up to 0.03 eV (1.3%), a wider cell (where the site was the same) by 0.01 eV (0.4%), and more held layers by 0.01 eV (0.6%), where the percentages are of those energies' mean size. In rev-vdW-DF2 3.5% of the bulk crystal's phonon modes are imaginary, down to 125i cm⁻¹, so it may distort, though this slab didn't. By that functional's static energies this ending would take up more N wherever the film is stable, so a lone fragment here binds to a face that would probably be partly covered. Vibrations are taken on a rigid slab, so by the reduced mass the stretch of a bond to one of its N, other than H's, can be a quarter or more too low. The film is taken to be this form of the crystal, though it may grow in another, or be amorphous.", "method": "Plane-wave PAW DFT in our DFT code. rev-vdW-DF2 made the structures and vibrations, from starts that learned potentials proposed, and r²SCAN+rVV10, optB88-vdW and RPBE are single points on those structures. optB88-vdW is close kin to rev-vdW-DF2, so their agreement shows little, and RPBE has no dispersion, so it binds large fragments too weakly. A star marks what is adsorbed. Each fragment is alone in its cell on a clean face, where a film that grows is crowded and rough. Energies are electronic, with no zero-point energy unless they say so. The slab is Mo72N36, with its lowest 72 atoms held, in a cell of 1.08 nm² by 27.5 Å, with a dipole correction. Its k-mesh is 2×2 shifted for structures and 3×3 shifted for energies, which are extrapolated from a Gaussian smearing of 0.2 eV. Each energy had a search for lower electronic states. rev-vdW-DF2's also tested for a magnet, and the other methods have spin only where it found one. Wavenumbers are with the slab held still, so by the reduced mass the stretch of a bond to one of its atoms is too low, by up to about half where that atom is much the lighter. Reactants and products are each at their lowest found, and apart, from runs that aren't among those timed here. Atoms count as bonded within 1.22 times the sum of their covalent radii plus 0.1 Å, and hollows of different stacking aren't told apart.", "search": "The learned potential PET-MAD began 18 scans and 40 guesses with the bonds half made, and refined the lowest, which it also tried at 24 other places. Another learned potential climbed from 32 copies of the lowest tops. DFT tried 4 of the lowest paths, and a lower one may exist. Moves between sites and conformers are taken to be faster than the step. One calculator jumped between all these structures, which is the likely cause of any warning on its trajectory's energy.", "known_errors": ["Against 15 barriers of small molecules on Ru, Rh, Ir and NiAl, derived from measurements (three are those of functionals that match molecular beams, one of them RPBE), the mean absolute error was 0.41 eV (46% of the mean size) in rev-vdW-DF2, 0.50 (55%) in r²SCAN+rVV10, 0.35 (39%) in optB88-vdW and 0.16 (18%) in RPBE. On average rev-vdW-DF2 put the 7 from the gas 0.56 eV (77%) too low, the 5 splittings on the surface 0.29 eV (31%) too low and the 3 recombinations 0.28 eV (22%) too high. In rev-vdW-DF2, 29 differences between them of over 0.2 eV (0.87 on average) were 58% off, and 86% had the right sign. So rev-vdW-DF2 missed our pass mark (0.2 eV and 25%, with differences under 50% off and 85% right in sign). RPBE met it. Trends between faces are barely tested. No measured case had a halogen, a precursor or a large ligand, or was on Mo or a silicide.", "In all 26 whole reactions that were checked against tabulated enthalpies (of metal halides, carbonyls and RuO₄), all four methods put the way from the gaseous precursor to the film too far uphill, by a mean 1.6 to 1.9 eV a molecule (47% to 57% of the mean size). Their spread doesn't show this error, and how it's shared among the steps is unknown.", "A random 162 steps were searched again on PET-MAD alone, about three times as hard and from another seed. In rev-vdW-DF2 its top was over 0.1 eV lower (about 14% of a typical barrier) in 24, and that much higher in 11. Only 10 of the lower ones were converged saddles that lead to the products, and those were at most 0.5 eV lower.", "As a test of the program alone, VASP made r²SCAN+rVV10 single points on the same structures for 1099 steps of smaller fragments without spin. Its barriers differed from our DFT code's by a mean 0.004 eV (0.6% of their mean size), and by at most 0.03."], "outcome": "The top is a saddle that was converged on DFT's forces, with a negative curvature along its mode. DFT relaxations from its two sides gave the structures before and after it. Those could stop at 0.05 eV/Å, so either may be a shelf and no true minimum.", "top_above_the_reactants_eV": {"rev-vdW-DF2": 1.75, "r²SCAN+rVV10": 1.83, "optB88-vdW": 1.68, "RPBE": 1.81, "range": "0.15 eV, 8% of their mean size (0.15 eV without RPBE)"}, "reaction_energy_eV": {"rev-vdW-DF2": 0.89, "r²SCAN+rVV10": 1.12, "optB88-vdW": 0.9, "RPBE": 1.09, "range": "0.23 eV, 23% of their mean size (0.23 eV without RPBE)", "signs": "agree"}, "rates": {"about": "By transition-state theory, at kT/h over the highest in free energy of the top and the two sides, with no tunnelling, diffusion or count of equivalent paths. Where two fragments meet, a constant is per site, and is to be multiplied by both coverages. The adsorbate's atoms vibrate harmonically on a rigid slab, with imaginary modes and those under 50 cm⁻¹ raised to that, which understates the entropy of what is loosely bound.", "°C": [200, 300, 400], "forward": {"rev-vdW-DF2_zero_point_change_to_the_top_eV": -0.03, "rev-vdW-DF2_prefactor_over_the_top_at_300_°C_per_s": "6.3e+12", "log10_rate_constant_per_s": {"rev-vdW-DF2": [-5.6, -2.3, -0.1], "r²SCAN+rVV10": [-6.5, -3.1, -0.7], "optB88-vdW": [-4.8, -1.7, 0.5], "RPBE": [-6.2, -2.8, -0.5], "range": [1.7, 1.4, 1.2], "range_without_RPBE": [1.7, 1.4, 1.2]}}, "backward": {"rev-vdW-DF2_zero_point_change_to_the_top_eV": -0.02, "rev-vdW-DF2_prefactor_over_the_top_at_300_°C_per_s": "4.8e+12", "log10_rate_constant_per_s": {"rev-vdW-DF2": [3.7, 5.3, 6.4], "r²SCAN+rVV10": [5.2, 6.5, 7.4], "optB88-vdW": [4.6, 6.0, 7.0], "RPBE": [5.2, 6.5, 7.5], "range": [1.5, 1.2, 1.1], "range_without_RPBE": [1.5, 1.2, 1.0]}}}, "in_rev-vdW-DF2": {"apart": {"MoO(NH)*": "Mo to 4 Mo; N to 1 Mo; O to 1 Mo", "MoO*": "Mo to 4 Mo; O to 1 Mo", "NH*": "N to 4 Mo"}, "along_the_path": {"before": {"eV_against_the_top_on_the_structures_mesh": -1.56, "parting_Mo1–N2_Å": 1.9, "bonded": "Mo to 4 Mo; N to 1 Mo; O to 1 Mo"}, "top": {"eV_against_the_top_on_the_structures_mesh": 0.0, "parting_Mo1–N2_Å": 2.84, "bonded": "Mo to 4 Mo; N to 2 Mo; O to 1 Mo"}, "after": {"eV_against_the_top_on_the_structures_mesh": -0.78, "parting_Mo1–N2_Å": 4.14, "bonded": "Mo to 5 Mo; N to 4 Mo; O to 1 Mo"}}, "at_the_top": {"bonds_to_the_slab_Å": {"Mo1–Mo(s)": [2.33, 2.66, 2.85, 3.17], "N2–Mo(s)": [2.05, 2.19], "O4–Mo(s)": [2.0]}, "own_bonds_Å": {"N2–H3": 1.03, "Mo1–O4": 1.86}, "bader_charge_e": -1.18, "bader_charges_e": {"Mo1": 0.69, "N2": -1.2, "H3": 0.32, "O4": -0.98}, "work_function_eV": {"clean": 4.15, "with_it": 4.21}, "d_band_centre_of_the_bonded_atoms_when_clean_eV": -0.29, "largest_move_of_a_slab_atom_Å": 0.35, "wavenumbers_cm-1": "90i 108 142 195 241 279 419 530 625 641 808 3313", "structure_Å": "Mo1 0.00 0.00 1.52; N2 -1.85 2.15 1.36; H3 -2.63 2.16 2.04; O4 0.95 -1.58 1.81; Mo(s) 1.23 0.88 -0.25; Mo(s) -1.69 -2.00 -0.27; Mo(s) 1.15 -2.03 -0.12; Mo(s) -1.83 0.85 -0.22; Mo(s) -1.74 3.70 -0.18"}}, "run_times": ["a search for a fragment's poses with the learned potential PET-MAD (112 atoms): 1,291 s on 16 vCPUs (AMD EPYC).", "a search for a step's saddles with the learned potential PET-MAD (112 atoms): 1,954 s on 16 vCPUs (AMD EPYC).", "rev-vdW-DF2 search for a saddle and its ends in our DFT code, with the learned potential PET-MAD choosing the steps, 2 runs (112 atoms): 2,211 to 2,274 s each on 16 vCPUs (AMD EPYC, Intel Xeon).", "rev-vdW-DF2 relaxation of a slab in our DFT code (108 atoms): 56 s on 16 vCPUs (AMD EPYC).", "rev-vdW-DF2 single point on a slab in our DFT code, with a search for lower electronic states, 3 runs (108 to 112 atoms): 31 to 1,487 s each on 16 vCPUs (AMD EPYC, Intel Xeon).", "r²SCAN+rVV10 single point on a slab in our DFT code, with a search for lower electronic states, 2 runs (108 to 112 atoms): 227 to 323 s each on 16 vCPUs (AMD EPYC, Intel Xeon).", "optB88-vdW single point on a slab in our DFT code, with a search for lower electronic states, 2 runs (108 to 112 atoms): 95 to 99 s each on 16 vCPUs (Intel Xeon).", "RPBE single point on a slab in our DFT code, with a search for lower electronic states, 2 runs (108 to 112 atoms): 58 to 122 s each on 16 vCPUs (AMD EPYC, Intel Xeon).", "searches for saddles and their ends with a learned potential, and not DFT (112 atoms): 8 s on one shared H100.", "rev-vdW-DF2 force constants of an adsorbate by finite differences in our DFT code (112 atoms): 460 s on 16 vCPUs (AMD EPYC)."]}